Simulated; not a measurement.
{"property": "adsorption energy", "adsorbate": "H2", "adsorbate_name": "hydrogen", "adsorbate_formula": "H2", "surface": "bare hexagonal La₂O₃(0001)", "series": ["Adsorption of light diatomic gases on bare hexagonal La₂O₃(0001), changing the molecule", "Adsorption of H2 on bare oxides, changing the oxide"], "definition": "The energy of the slab with one adsorbate, less those of the relaxed clean slab and the free adsorbate, so that a negative one means binding. It has no zero-point, thermal or spin–orbit term.", "method": "Plane-wave PAW DFT, with a dipole correction and Gaussian smearing of 0.01 eV, extrapolated to none. r²SCAN+rVV10 relaxed the slabs at a cutoff of 570 eV with the Γ point. rev-vdW-DF2, RPBE-D3, HSE06-D3 and ωB97M-V are self-consistent single points on those structures, at 510 eV (570 for ωB97M-V). D3 is the dftd3 library's, with zero damping for RPBE and Becke–Johnson damping for HSE06. The free adsorbate is in a box, at Γ. The DFT code's cutoffs are the middle of a smooth edge, and its single points have its search for lower electronic states. The slab's runs have no spin, and that with the adsorbate was tested for a magnetic state.", "slab": "The slab was cut from the bulk crystal, with 2 layers of five planes, of which the lowest is held. Its back is bare and relaxed. Its cell has 54 O and 36 La, and one adsorbate on one side, which is 0.83 per nm².", "search": "The learned potential PET-MAD with D3 proposed poses from 80 starts and 24 further moves. DFT took a few steps in 9 trials, and went on to relax 4. The search was for the whole molecule, and didn't look for its reactions, whose products may lie much lower. Starts were put in contact, so a barrier may lie between the gas and a structure here.", "known_errors": "Against 25 measured energies of small molecules on bare MgO, TiO₂ and ZnO, r²SCAN+rVV10 passed our check. It missed them by 0.12 eV on average (20% of their mean), always binding too strongly, and changes between like cases by 0.08 eV (23%). The other methods' errors in the energies were 9% in rev-vdW-DF2, 17% in RPBE-D3, 24% in HSE06-D3 and 19% in ωB97M-V. In 76 adsorptions of molecules on silicon and, less often, its oxide and nitride, mostly weak ones, the mean differences from our values corrected to CCSD(T) were 8% (0.05 eV) for r²SCAN+rVV10, 10% for rev-vdW-DF2, 12% for ωB97M-V, 15% for RPBE-D3 and 17% for HSE06-D3. In 70 random cases, two searches that were at least as thorough as this one differed by over 0.05 eV in five (by up to 1.2 eV, or about 50%), and in a sixth only one of them found a minimum with the molecule whole. So a lower structure is missed in a few per cent or more. In 25 cases, 1.3 to 2 times the area moved the energy by 0.02 eV on average (1%), and 0.19 at most. In 27 cases on nine crystalline faces, a slab half as thick again moved it by 0.01 eV on average (1%) and 0.08 at most, but on rutile TiO₂(110) the thickness moved it by up to 0.3 eV (12%).", "adsorption_energy_eV": {"r²SCAN+rVV10": -0.1, "rev-vdW-DF2": -0.08, "RPBE-D3": -0.08, "HSE06-D3": -0.13, "ωB97M-V": -0.11}, "agreement": "The 5 functionals agree on the sign. They span 0.05 eV, or 50% of r²SCAN+rVV10's value.", "in_r²SCAN+rVV10": {"geometry": {"about": "A bond here is a distance within 0.4 Å of the sum of two covalent radii, or 0.3 Å with H, and a partial one within about 0.7 Å.", "binding": "Its H is near enough to the surface's La for a long or partial bond.", "bonds_to_the_surface": {"adsorbate H to surface La (which had bonds to 6 O)": {"ang": [2.85], "bond_index_ICOBI": [0.06]}}, "height_of_its_lowest_H_over_the_outermost_O_ang": 2.16, "its_most_changed_bonds_free_and_adsorbed_ang": {"H–H": [[0.741, 0.748]]}, "largest_move_in_the_slab_but_for_H_ang": {"O": 0.01}, "shortest_distance_to_its_periodic_images_ang": 11.16}, "parts_of_the_energy_eV": {"straining_the_slab": 0.0, "straining_the_adsorbate": 0.0, "joining_the_two_in_those_shapes": -0.11}, "rVV10's_term_within_the_whole_eV": -0.04, "bader_charges_e": {"net_on_the_adsorbate's_atoms": 0.0, "at_its_closest_bonds_before_and_after": {"adsorbate H": [0.0, 0.01], "surface La (which had bonds to 6 O)": [2.09, 2.08]}}, "dipole_of_the_free_adsorbate_debye": 0.0, "shift_of_the_vacuum_level_on_adsorption_eV": -0.04, "vibrations": {"about": "Harmonic and unscaled. The slab is fixed. Modes against the surface are rough, and those under 100 cm⁻¹ aren't listed.", "free_per_cm": [4434], "adsorbed_per_cm": [4324, 577, 263, 262, 128], "change_of_zero_point_energy_on_adsorption_eV": 0.07}, "structure": {"about": "In Å, from the slab's nearest atom, with z along the outward normal.", "cell_ang": [[11.786, 0.0, 0.0], [-5.893, 10.207, 0.0], [0.0, 0.0, 27.0]], "adsorbate": ["H 1.33 -0.77 2.16", "H 1.97 -1.11 2.35"], "nearest_atoms_of_the_slab": ["O 0.00 0.00 0.00", "La 1.97 -1.14 -0.60", "O 3.94 0.00 -0.01", "O 1.97 -3.41 -0.01", "La 0.01 2.27 -0.61", "La -1.96 -1.14 -0.61", "O 1.97 1.13 -2.11", "O 0.01 -2.27 -2.11", "O 1.97 3.40 0.00", "O -1.96 -3.41 0.00"]}}, "orbital_levels_from_the_vacuum_eV": {"about": "A thin slab's edges differ from a thick crystal's, and may be those of either face. An empty level within 1.2 eV of the vacuum is left out.", "r²SCAN+rVV10": {"clean_slab_over_the_whole_zone": {"highest_filled": -5.74, "lowest_empty": -1.34}, "free_adsorbate": {"highest_filled": -10.78}, "clean_slab_on_the_mesh": {"highest_filled": -5.81, "lowest_empty": -1.34}, "with_the_adsorbate_on_the_mesh": {"highest_filled": -5.76, "lowest_empty": -1.3, "shares_of_those_on_the_adsorbate": [0.0, 0.0]}}, "HSE06": {"clean_slab_over_the_whole_zone": {"highest_filled": -6.36}, "free_adsorbate": {"highest_filled": -11.59}, "clean_slab_on_the_mesh": {"highest_filled": -6.44}, "with_the_adsorbate_on_the_mesh": {"highest_filled": -6.4, "shares_of_those_on_the_adsorbate": [0.0]}}}, "runs_below": "They are those on the slab with its adsorbate, and any that ran out of memory. The references' had like inputs, and are left out with their warnings. The first steps were stopped after six on purpose, which the DFT code can call a failure.", "run_times": ["search for poses with the learned potential PET-MAD-S 1.6.0 and D3 (92 atoms): 500 s on 16 vCPUs (AMD EPYC).", "r²SCAN+rVV10 first steps from several poses in the DFT code, 3 runs (92 atoms): 170 to 384 s each on 8 vCPUs (AMD EPYC, Intel Xeon).", "r²SCAN+rVV10 relaxation, 3 runs (92 atoms): 44 to 180 s each on 8 vCPUs (AMD EPYC, Intel Xeon).", "r²SCAN+rVV10 forces at displaced structures, for vibrations, in the DFT code (92 atoms): 488 s on 8 vCPUs (Intel Xeon).", "r²SCAN+rVV10 single point, 2 runs (92 atoms): 198 to 411 s each on 8 vCPUs (Intel Xeon).", "rev-vdW-DF2 and RPBE single points (92 atoms): 45 s on 8 vCPUs (Intel Xeon).", "HSE06 single point (92 atoms): 347 s on 8 vCPUs (AMD EPYC).", "ωB97M-V single point (92 atoms): 816 s on 8 vCPUs (AMD EPYC)."]}